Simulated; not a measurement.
{"formula": "La8Co2N", "space_group": "C2/m", "property": "electric field gradients and quadrupole couplings", "method": {"name": "r²SCAN", "program": "dft", "known_error": "In our tests on 74 crystals, none a known magnet or with a U, 83 quadrupole couplings lay typically 10% from the measured ones, but small ones can be far off, and in four salts with nearly degenerate d orbitals Fe's Mössbauer splittings were mostly 1.6 to 3 times too large."}, "notes": ["The gradients are for atoms at rest. Vzz is the tensor's principal value of largest size. A coupling is the size of eQVzz/h, for the isotope's tabulated quadrupole moment Q (Stone, IAEA, INDC(NDS)-0833, 2021). A site's number counts its element's sites in the structure's order.", "The gradients are those of the magnetic state, whose order, uneven filling of the orbitals or slight distortion can give a site a gradient or an asymmetry that the structure's symmetry forbids. Where it makes a site's atoms differ, the largest is given. An NQR line leaves out the hyperfine field of that order, which would split it."], "caution": "Some of these results are doubtful; see the notes after them.", "structure": {"cell": {"a": 19.418, "b": 3.744, "c": 8.945, "beta": 91.98}, "sites": [["La", "4i", 0.1028, 0, 0.544], ["La", "4i", 0.1346, 0, 0.9557], ["La", "4i", 0.2723, 0, 0.6732], ["La", "4i", 0.484, 0, 0.8084], ["Co", "4i", 0.3433, 0, 0.2864], ["N", "2a", 0, 0, 0]], "relaxed_in": "r²SCAN", "starting_structure": "a calculated one from the Alexandria database"}, "values": {"sites": {"La1": {"Vzz_1e21_V_per_m2": -4.21, "asymmetry": 0.09, "isotope": "139La", "quadrupole_coupling_size_MHz": 21.0, "highest_NQR_line_MHz": 4.49}, "La2": {"Vzz_1e21_V_per_m2": -10.5, "asymmetry": 0.48, "isotope": "139La", "quadrupole_coupling_size_MHz": 52.4, "highest_NQR_line_MHz": 11.0}, "La3": {"Vzz_1e21_V_per_m2": 3.71, "asymmetry": 0.62, "isotope": "139La", "quadrupole_coupling_size_MHz": 18.5, "highest_NQR_line_MHz": 3.8}, "La4": {"Vzz_1e21_V_per_m2": 8.67, "asymmetry": 0.22, "isotope": "139La", "quadrupole_coupling_size_MHz": 43.2, "highest_NQR_line_MHz": 9.21}, "Co": {"Vzz_1e21_V_per_m2": -5.15, "asymmetry": 0.55, "Vzz_axis": "at 89° to its shortest bond (to La)", "isotope": "59Co", "quadrupole_coupling_size_MHz": 52.3, "highest_NQR_line_MHz": 10.9}, "N": {"Vzz_1e21_V_per_m2": 0.75, "asymmetry": 0.12, "isotope": "14N", "quadrupole_coupling_size_MHz": 0.371, "highest_NQR_line_MHz": 0.289}}}, "ground_state": {"method": "r²SCAN", "program": "dft", "energy_above_hull_meV_per_atom": 78, "magnetic_order": "ferromagnetic"}, "notes_on_the_results": {"notes": ["By Löwdin's projections, Co's d orbitals hold 7.96 electrons, and dxy + dx²−y² − (dxz + dyz)/2 − dz² is +0.05, with z along the axis of Vzz. These counts move charge from anions to cations, so they compare only between sites with like neighbours, and to about 0.03 electron. A positive imbalance makes Vzz more positive, but uneven p orbitals, which aren't counted, often outweigh it.", "At La1, La2, La3, La4 and N, a coarser mesh of k-points may change the gradient by up to a quarter, or by 0.04 × 10²¹ V/m² where it is small.", "The remaining notes are on the crystal's structure and ground state.", "DFT often gives a metal weak moments that the real one lacks, so this one's may not be real."]}, "run_times": {"this_property": ["r²SCAN single point with electric field gradients, 2 runs (11 atoms, spin-polarised): 14 min (320 k-points) and 66 min (576 k-points) on 16 vCPUs.", "r²SCAN single point (11 atoms, 320 k-points, spin-polarised): 15 min on 16 vCPUs (Intel Xeon).", "Together these used 25 vCPU-hours."]}}